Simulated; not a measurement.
{"film": "Ir", "face": "Ir(111)", "precursor": "Ir(acac)(CO)2", "co_reactants": ["NH3"], "abbreviations": {"Hacac": "acetylacetone (enol), C5H8O2", "acac": "acetylacetonate, C5H7O2"}, "about": "A calculated cycle of thermal atomic layer deposition (ALD), in growth on one face of the film itself, so it says nothing of nucleation on another material. Its values are calculated, and use a measurement only where they say so. The precursor and the process may never have been tried, and volatility wasn't calculated. * marks an adsorbed species, (g) a gas and (s) a solid. Formulas show which atoms are joined, and no multiple bonds.", "caveat": "In rev-vdW-DF2's tests of this slab with Cl, CO and an adatom, a finer k-mesh than the energies' moved an energy of adsorption by up to 0.02 eV (1.0%), a wider cell (where the site was the same) by 0.05 eV (2.3%), and more held layers by 0.06 eV (2.9%), where the percentages are of those energies' mean size.", "series": ["Thermal ALD on Ir(111) with NH3, in which the metal's precursor changes", "Thermal ALD on Ir(111) from Ir(acac)(CO)2, in which the co-reactant changes", "Thermal ALD from Ir(acac)(CO)2 and NH3, in which the film or its face changes"], "conditions": "Ir(acac)(CO)2 at 10 Pa for 2 s, then NH3 at 100 Pa for 10 s, each followed by 5 s in vacuum.", "method": {"slab": "The slab was cut from the crystal at rev-vdW-DF2's lattice (a = 3.859 Å), and is 11.1 Å thick, with its lowest 67% of atoms held.", "dft": "Plane-wave PAW DFT in our DFT code. Each adsorbed fragment and each step was calculated alone on a slab about 11 to 14 Å wide. Learned potentials proposed poses and paths, and rev-vdW-DF2 gave the structures and the adsorbates' harmonic vibrations. r²SCAN+rVV10, optB88-vdW and RPBE are single points on those. optB88-vdW is close kin to rev-vdW-DF2, so their agreement shows little. RPBE has no dispersion, and can leave a molecule unbound on those structures, which acts as a false barrier to its landing, so its kinetics means little for bulky precursors.", "network": "The steps were listed by rule: the loss of each ligand, the scissions of small fragments, chosen transfers of H and of ligands, and the ways to volatile products. A step outside that list may be faster. A metal complex or silane that any of our cycles doses is taken only in the pose in which it lands, even where a step makes it on the face. Some have a form that is lower by 0.2 to about 2 eV, so such a step can be far too slow. A larger ligand breaks down only by the one or two routes that a rough search with the learned potential PET-MAD found easiest, and takes H in one order. That choice matters: for one Ru precursor, adding other cycles' carbon fragments cut the growth 7 to 600 times, and the precursor's own deposition thousands of times.", "rates": "Harmonic transition-state theory, on the adsorbates' own modes less a saddle's lowest, with those under 50 cm⁻¹ raised to that, and ideal gases with their full entropy. There's no tunnelling, and equivalent paths count once. Diffusion and a molecule's landing in its adsorbed state are assumed to have no barrier. An atom joins or leaves a solid, with no barrier, as a bare adatom. On a flat face a lone one usually lies well above the solid, so the last ligand may leave more easily at a real step or island. A metal atom can also do so with one of the face's O, as at a kink, and in a further run with one halogen. Either can give etching, which may or may not be real. Where DFT's layers of a compound film's own elements, or of Al or Zn, gather into islands, atoms also pass straight between those and the solids, which can speed etching as well as growth, though a step's values are a lone adatom's. Other atoms first have to leave theirs.", "simulation": "Our own mean-field rate equations, with 15 sites a nm² and nothing fitted to measurements, ran from the clean face for up to 100 cycles. Residues can go on building up for thousands, so even a growth that isn't marked as still changing may later fall, or stop. By-products never return, one with a metal, Si or B but no C or H leaves no faster than its vapour pressure in that functional allows (where it isn't also a reactant, and the calculated solids and 100 Pa of O2 can make it up; RPBE's is often many powers of ten above the others', and can give false etching), and the face keeps its structure. In a cycle, residues stay on top and block the face, and a solid that their chemical potentials favour is only noted. The precursor was also run by itself, on the steps that all its cycles on this face share, and once more with its metal's carbides, nitrides, oxides and phosphides free to grow and one atomic layer of the film within reach. Any carbon of its own can also become graphite, with no barrier, in a third such run, and in no other. In those three its own O, and its N except on a nitride, are crowded as its other fragments are. No other solid has a surface of its own, so the model can miss the growth of an oxide that ends a real window. The cycles ended sooner only where they repeated exactly, or were very slow to integrate. Any others are marked as still changing if their deposit varied by over 5% plus 0.005 atoms a nm² in the last 30, unless they swing. A swing's mean can depend on the time steps. Bare foreign adatoms that are under 1e-20 a site name no solid, unless the face also holds islands of them, or bare carbon chains.", "crowding": "A fragment's binding weakens as in DFT's layers of it, or of one with the same two or more atoms other than H, and steeply beyond the densest, which a small cell can make too sharp for a large ligand. Any other, and NH3, is raised by the layer's spreading pressure times its van der Waals footprint, and if it's volatile by at most its binding. Any attraction in DFT's layers is left out, unless single atoms gather into islands. A gas with a calculated vapour pressure counts as volatile above 1e-4 Pa, a sharp switch that can itself start or stop the growth. Only this cycle's own layers lend their curves, so another cycle on this face may crowd the same fragment differently. A molecule that may lie on top of the layer takes almost no room, so one that evaporates slowly can pile up past a layer. A metal complex's saddle is raised as its reactants are, and any other by the mean of its two sides. There are no hydrogen bonds between unlike species, so NH3 and H2O are hindered too much. In 5678 of our rev-vdW-DF2 calculations of a fragment or a saddle in a layer of another, made after this rule was chosen, the mean rise was 0.52 eV, and 0.80 eV by this rule, whose mean error was 0.50 eV (77% of the rises' mean size). 40% of those layers were of O, CO, Cl or F, and 75% on pure metals. A full layer can jam, since a step's products need their whole size in it, which can give a false lack of growth. Growth can be very sensitive to those sizes: making one residue 7% smaller cut one cycle's a hundredfold, and giving fragments that differ only in H their own sizes, in place of one, moved some onsets by over 200 K, in several functionals alike. The model also assumes that H crowds only H, that bare metal atoms crowd only each other, that a co-reactant's own O, N, halogen, Si, B, Al or Zn species crowd only each other (but for O beside a halide or oxide precursor), and that all the rest crowd each other. In DFT's layers those groups do crowd each other. The assumption stands in for a real layer's defects and for reactions on top of it, so the groups' amounts can add up to more than a real face holds. One further run has a single group. Where a layer was calculated in two cells, and its lone fragment binds more strongly in the wider one than in the narrower, that gain is left out, as is any smaller repulsion."}, "checks_against_measurements": ["This model missed our pass mark against published processes (70% of each outcome right, and temperatures within 50 K, better than guessing their median and 75% in order). So did an earlier version, whose cases guided its changes. It ran at its own doses, on flat faces, and is fitted to no case, but wasn't built blind to any. Growth counted, self-limited or not, at any temperature that the paper tried, unless one foreign solid stayed favoured. The figures are rev-vdW-DF2's. Its new cases are too few for a pass. Of 6 processes that grew the metal, it grew it in 3, but all of those are just old cases with one more dose. In 6 that grew an oxide or a nitride, it grew no metal, but nothing else either. For 7 precursors, its temperatures of decomposition were a mean 219 K from the published ones (42% of the absolute temperature; +162 K with its sign), or 120 K (23%; +40 K) if their carbon can become graphite, against 85 K for guessing their median. Many of the published ones are only upper bounds, and one is disputed. On the old cases, which are no test of the changes, it grew the metal in 19 of the 24 that did (RPBE in 4, and rev-vdW-DF2 in 2 if every adsorbate crowds every other), and wrongly in 3 of the 11 that didn't. It was off by 78 K (16%; +58 K) in 18 lowest reported temperatures of growth, against 47 K for guessing, and by 267 K (50%; +255 K) in 8 of decomposition, or 126 K (24%; +37 K) with graphite, against 86 K. Temperatures outside 50 to 650 °C count as those ends, and without graphite 9 of the 15 precursors didn't decompose below 650 °C. Most of the processes that grew the metal burn the ligands of Ru, Rh or Ir, and none confirms the model's growth from a chloride, or of a silicide or an aluminide.", "Against the tabulated enthalpies of 26 whole reactions of 12 precursors (halides, carbonyls and RuO₄), for each molecule of precursor, the mean absolute error was 1.57 eV (47% of the mean size) in rev-vdW-DF2, 1.59 (47%) in r²SCAN+rVV10, 1.94 (57%) in optB88-vdW and 1.76 (52%) in RPBE. Every one was too far uphill in every method, so the methods' spread doesn't show this error. VASP repeated three of them in all but RPBE, and was a further 0.05 to 0.36 eV uphill (2% to 13% of the error). In rev-vdW-DF2, 93 differences between them of over 0.3 eV (5.1 on average) were 15% off, and 95% had the right sign. So rev-vdW-DF2 missed our pass mark (0.5 eV and 15%). For 3 that burn two precursors' ligands, the mean absolute error was 5.53 eV (8.9% of the mean size) in rev-vdW-DF2, 4.46 (7.1%) in r²SCAN+rVV10, 5.67 (9.1%) in optB88-vdW and 4.88 (7.8%) in RPBE. So rev-vdW-DF2 missed our pass mark (the same).", "Against 15 barriers of small molecules on Ru, Rh, Ir and NiAl, derived from measurements (three are those of functionals that match molecular beams, one of them RPBE), the mean absolute error was 0.41 eV (46% of the mean size) in rev-vdW-DF2, 0.50 (55%) in r²SCAN+rVV10, 0.35 (39%) in optB88-vdW and 0.16 (18%) in RPBE. On average rev-vdW-DF2 put the 7 from the gas 0.56 eV (77%) too low, the 5 splittings on the surface 0.29 eV (31%) too low and the 3 recombinations 0.28 eV (22%) too high. In rev-vdW-DF2, 29 differences between them of over 0.2 eV (0.87 on average) were 58% off, and 86% had the right sign. So rev-vdW-DF2 missed our pass mark (0.2 eV and 25%, with differences under 50% off and 85% right in sign). RPBE met it. Trends between faces are barely tested. No measured case had a halogen, a precursor or a large ligand, or was on Mo or a silicide.", "Against 9 binding energies of H, O and small molecules on Ru, Rh and Ir, derived from measurements, the mean absolute error was 0.33 eV (29% of the mean size) in rev-vdW-DF2, 0.49 (43%) in r²SCAN+rVV10, 0.33 (29%) in optB88-vdW and 0.29 (25%) in RPBE. In rev-vdW-DF2, all of them were too strong. RPBE's error is mostly that of NH₃ and two alkanes, which it binds too weakly or not at all. In rev-vdW-DF2, 7 differences between them of over 0.2 eV (0.61 on average) were 25% off, and 100% had the right sign. So rev-vdW-DF2 missed our pass mark (0.2 eV and 25%, with differences under 50% off and 85% right in sign). Trends between faces are barely tested. No measured case had a halogen, a precursor or a large ligand, or was on Mo or a compound."], "this_network": {"fragments": 64, "steps": {"with a saddle": 102, "with an estimated top": 2}, "layers": 17}, "how_steps_are_given": "Each functional's list is the reaction energy and the barrier (electronic, in eV), and log10 of the rate constant per second at 200, 300 and 400 °C. All are for the bare face, and count from reactants that lie apart, so crowding changes them. A rate is the constant times each reactant's coverage, and a landing's is for one site at its dose's pressure. The bonds and the prefactor are rev-vdW-DF2's, and the prefactor goes with the electronic barrier at 300 °C. The lists of fastest steps rank only scissions, chosen transfers and desorption, and not additions or most other reverse steps, which may be faster.", "cycle": {"simulation": "rev-vdW-DF2's at 300 °C", "outcome": "self-limited growth, with solid C favoured", "its last cycle's balance for each Ir atom, to two figures, without traces but with side reactions, which an endless supply of gas can make huge": "Ir(acac)(CO)2(g) + 2.7 NH3(g) → Ir(s) + 0.33 C2H2(g) + 2.3 HCN(g) + 4 CO(g) + 6 H2(g) + 0.19 N2(g)", "route": "One closed route along that cycle's net flows, for one unit of Ir. Others run beside it, so its net reaction needn't be the balance.", "net": {"reaction": "Ir(acac)(CO)2(g) + 3 NH3(g) → Ir(s) + 3 HCN(g) + 4 CO(g) + 13/2 H2(g)", "electronic energy, and free energy at 200, 300 and 400 °C with each gas at 1 bar, in eV": {"rev-vdW-DF2": [10.9, 2.93, 1.63, 0.32], "r²SCAN+rVV10": [12.04, 4.06, 2.76, 1.45], "optB88-vdW": [10.5, 2.53, 1.23, -0.08], "RPBE": [10.1, 2.13, 0.83, -0.48]}, "agreement": "The functionals agree on the sign at 300 °C, where they differ by up to 1.93 eV, or 120% of its mean size.", "by_other_methods": {"about": "Enthalpy at 298 K, partly from measurement. The gases and the solid's free atoms are in each method, in Gaussians, with rev-vdW-DF2's vibrations. The atoms condense by their elements' measured enthalpies of sublimation (CRC Handbook, 2000), and a compound forms from its elements in rev-vdW-DF2. It has no spin–orbit coupling, whose lowering of a heavy atom would put deposition further downhill. No rate or simulation uses it. Against the tabulated enthalpies of 12 reductions of gaseous halides and oxides by H₂, the mean absolute error was 0.46 eV (20% of the mean size) in ωB97M-V, 0.55 (23%) in ωB97M(2) and 0.35 (15%) in CCSD(T). So ωB97M-V missed our pass mark (0.5 eV and 15%). On the 26 reactions by which the slabs' methods were checked, the mean absolute error was 0.72 eV (21% of the mean size) in ωB97M-V, 0.85 (25%) in ωB97M(2) and 0.32 (9.4%) in CCSD(T). On the 3 that burn ligands, the mean absolute error was 1.68 eV (2.7% of the mean size) in ωB97M-V, 1.68 (2.7%) in ωB97M(2) and 0.32 (2.1%) in CCSD(T) (on the 1 that gave a value). No scored case had Rh or Ir.", "enthalpy_at_25_°C_eV": {"CCSD(T)": 7.91, "ωB97M-V": 8.24, "ωB97M(2)": 8.66}}}, "doses": [{"dose": "Ir(acac)(CO)2", "sum": "Ir(acac)(CO)2(g) → Ir(s) + CH3C(C)O* + 3 CO(g) + 3/2 H2(g) + CH*", "steps": [{"step": "Ir(acac)(CO)2(g) → Ir(acac)(CO)2*", "rev-vdW-DF2": [-2.99, 0.0, 3.6, 3.6, 3.6], "r²SCAN+rVV10": [-3.57, 0.0, 3.6, 3.6, 3.6], "optB88-vdW": [-3.0, 0.0, 3.6, 3.6, 3.6], "RPBE": [-0.96, 0.0, 3.6, 3.6, 3.6]}, {"step": "Ir(acac)(CO)2* → Ir(acac)(CO)* + CO*", "rev-vdW-DF2": [-0.07, 0.42, 7.6, 8.3, 8.8], "r²SCAN+rVV10": [-0.07, 0.35, 8.3, 8.9, 9.4], "optB88-vdW": [-0.08, 0.45, 7.3, 8.1, 8.6], "RPBE": [-0.33, 0.79, 3.7, 5.1, 6.1], "bonds_at_the_saddle": "Ir–C 2.91 Å", "log10_prefactor": 12.0}, {"step": "Ir(acac)(CO)* → Ir(CO)* + acac*", "rev-vdW-DF2": [0.37, 0.75, 4.7, 6.1, 7.0], "r²SCAN+rVV10": [0.31, 0.64, 6.0, 7.1, 7.8], "optB88-vdW": [0.47, 0.78, 4.4, 5.8, 6.8], "RPBE": [0.86, 1.25, -0.5, 1.7, 3.3], "bonds_at_the_saddle": "Ir–O 2.97 Å", "log10_prefactor": 12.7}, {"step": "acac* → CH3C(O)CC(CH3)O* + H*", "rev-vdW-DF2": [-0.39, 0.5, 9.4, 10.2, 10.7], "r²SCAN+rVV10": [-0.48, 0.52, 9.2, 10.0, 10.5], "optB88-vdW": [-0.36, 0.51, 9.2, 10.0, 10.6], "RPBE": [-0.46, 0.32, 11.2, 11.7, 12.0], "bonds_at_the_saddle": "C–H 1.48 Å", "log10_prefactor": 14.5}, {"step": "CH3C(O)CC(CH3)O* → CH3C(C)O* + CH3CO*", "rev-vdW-DF2": [-0.19, 0.73, 5.0, 6.3, 7.1], "r²SCAN+rVV10": [-0.17, 0.74, 4.9, 6.2, 7.1], "optB88-vdW": [-0.17, 0.83, 4.0, 5.4, 6.4], "RPBE": [-0.48, 0.88, 3.5, 5.0, 6.0], "bonds_at_the_saddle": "C–C 1.90 Å", "log10_prefactor": 12.7}, {"step": "CH3CO* → CH2CO* + H*", "rev-vdW-DF2": [0.23, 0.95, 3.2, 4.7, 5.8], "r²SCAN+rVV10": [0.11, 0.88, 3.9, 5.4, 6.4], "optB88-vdW": [0.33, 1.08, 1.8, 3.5, 4.8], "RPBE": [0.49, 1.19, 0.6, 2.6, 4.0], "bonds_at_the_saddle": "C–H 1.48 Å", "log10_prefactor": 13.1}, {"step": "CH2CO* → CHCO* + H*", "rev-vdW-DF2": [-0.23, 0.38, 10.8, 11.3, 11.7], "r²SCAN+rVV10": [-0.17, 0.45, 10.1, 10.7, 11.2], "optB88-vdW": [-0.22, 0.42, 10.3, 10.9, 11.4], "RPBE": [-0.35, 0.26, 12.1, 12.4, 12.6], "bonds_at_the_saddle": "C–H 1.43 Å", "log10_prefactor": 14.7}, {"step": "CHCO* → CO* + CH*", "rev-vdW-DF2": [-1.31, 0.41, 9.4, 10.1, 10.6], "r²SCAN+rVV10": [-1.49, 0.37, 9.9, 10.5, 10.9], "optB88-vdW": [-1.3, 0.44, 9.2, 9.9, 10.4], "RPBE": [-1.37, 0.39, 9.6, 10.3, 10.8], "bonds_at_the_saddle": "C–C 1.66 Å", "log10_prefactor": 13.7}, {"step": "Ir(CO)* → Ir* + CO*", "rev-vdW-DF2": [0.11, 0.48, 7.4, 8.2, 8.8], "r²SCAN+rVV10": [0.08, 0.45, 7.6, 8.4, 9.0], "optB88-vdW": [0.12, 0.52, 6.9, 7.9, 8.5], "RPBE": [0.26, 0.73, 4.7, 6.0, 7.0], "bonds_at_the_saddle": "Ir–C 2.27 Å", "log10_prefactor": 12.4}, {"step": "CO* → CO(g)", "times": "3", "rev-vdW-DF2": [2.18, 2.18, -6.5, -2.7, 0.0], "r²SCAN+rVV10": [2.43, 2.43, -9.2, -4.8, -1.8], "optB88-vdW": [2.13, 2.13, -6.0, -2.3, 0.4], "RPBE": [1.8, 1.8, -2.5, 0.7, 2.9], "log10_prefactor": 16.5}, {"step": "2 H* → H2*", "times": "3/2", "rev-vdW-DF2": [0.96, 1.01, 4.0, 6.0, 7.3], "r²SCAN+rVV10": [1.18, 1.19, 2.2, 4.4, 6.0], "optB88-vdW": [0.88, 0.95, 4.7, 6.5, 7.8], "RPBE": [0.77, 0.93, 4.9, 6.7, 7.9], "bonds_at_the_saddle": "H–H 0.76 Å", "log10_prefactor": 14.9}, {"step": "H2* → H2(g)", "times": "3/2", "rev-vdW-DF2": [0.05, 0.05, 11.1, 11.0, 11.0], "r²SCAN+rVV10": [0.06, 0.06, 11.0, 10.9, 10.9], "optB88-vdW": [0.06, 0.06, 11.0, 10.9, 10.9], "RPBE": [-0.02, 0.0, 11.8, 11.6, 11.5], "log10_prefactor": 11.4}, {"step": "Ir* → Ir(s)", "reaction_energy_eV": {"rev-vdW-DF2": -1.83, "r²SCAN+rVV10": -1.93, "optB88-vdW": -1.73, "RPBE": -1.72}}]}, {"dose": "NH3", "sum": "CH3C(C)O* + 3 NH3(g) + CH* → 3 HCN(g) + CO(g) + 5 H2(g)", "steps": [{"step": "CH3C(C)O* → CH3CO* + C*", "rev-vdW-DF2": [-0.16, 0.63, 5.1, 6.3, 7.0], "r²SCAN+rVV10": [-0.36, 0.52, 6.3, 7.2, 7.8], "optB88-vdW": [-0.11, 0.71, 4.3, 5.6, 6.5], "RPBE": [0.12, 0.95, 1.7, 3.4, 4.6], "bonds_at_the_saddle": "C–C 1.96 Å", "log10_prefactor": 11.8}, {"step": "CH3CO* → CH2CO* + H*", "values": "as above"}, {"step": "CH2CO* → CHCO* + H*", "values": "as above"}, {"step": "CHCO* → CO* + CH*", "values": "as above"}, {"step": "NH3(g) → NH3*", "times": "3", "rev-vdW-DF2": [-1.3, 0.0, 5.3, 5.2, 5.2], "r²SCAN+rVV10": [-1.48, 0.0, 5.3, 5.2, 5.2], "optB88-vdW": [-1.28, 0.0, 5.3, 5.2, 5.2], "RPBE": [-0.74, 0.0, 5.3, 5.2, 5.2]}, {"step": "CO* → CO(g)", "values": "as above"}, {"step": "NH3* → NH2* + H*", "times": "3", "rev-vdW-DF2": [0.3, 1.32, 0.7, 2.7, 4.2], "r²SCAN+rVV10": [0.25, 1.41, -0.3, 2.0, 3.6], "optB88-vdW": [0.33, 1.33, 0.5, 2.6, 4.1], "RPBE": [0.44, 1.38, 0.0, 2.2, 3.8], "bonds_at_the_saddle": "N–H 1.66 Å", "log10_prefactor": 14.3}, {"step": "NH2* → NH* + H*", "times": "3", "rev-vdW-DF2": [-0.21, 1.04, 3.8, 5.5, 6.6], "r²SCAN+rVV10": [-0.25, 1.05, 3.7, 5.4, 6.6], "optB88-vdW": [-0.19, 1.1, 3.2, 5.0, 6.2], "RPBE": [-0.15, 1.13, 2.9, 4.7, 6.0], "bonds_at_the_saddle": "N–H 1.36 Å", "log10_prefactor": 14.6}, {"step": "CH* → C* + H*", "times": "2", "rev-vdW-DF2": [0.47, 1.1, 2.6, 4.5, 5.8], "r²SCAN+rVV10": [0.37, 1.05, 3.2, 4.9, 6.2], "optB88-vdW": [0.5, 1.17, 1.9, 3.9, 5.3], "RPBE": [0.54, 1.17, 1.9, 3.9, 5.3], "bonds_at_the_saddle": "C–H 1.53 Å", "log10_prefactor": 14.2}, {"step": "NH* → H* + N*", "times": "3", "rev-vdW-DF2": [0.21, 1.19, 2.1, 4.1, 5.5], "r²SCAN+rVV10": [0.14, 1.21, 2.0, 4.0, 5.4], "optB88-vdW": [0.23, 1.24, 1.6, 3.7, 5.1], "RPBE": [0.23, 1.2, 2.1, 4.1, 5.5], "bonds_at_the_saddle": "N–H 1.41 Å", "log10_prefactor": 14.6}, {"step": "C* + N* → CN*", "times": "3", "rev-vdW-DF2": [0.52, 2.03, -7.8, -4.0, -1.4], "r²SCAN+rVV10": [0.6, 2.18, -9.3, -5.3, -2.5], "optB88-vdW": [0.37, 2.03, -7.7, -4.0, -1.4], "RPBE": [0.28, 1.96, -7.0, -3.4, -0.8], "bonds_at_the_saddle": "C–N 1.79 Å", "log10_prefactor": 13.8}, {"step": "CN* + H* → HCN*", "times": "3", "rev-vdW-DF2": [-0.1, 0.95, 2.7, 4.4, 5.6], "r²SCAN+rVV10": [0.01, 1.07, 1.4, 3.3, 4.7], "optB88-vdW": [-0.05, 1.04, 1.8, 3.6, 4.9], "RPBE": [-0.02, 1.02, 2.0, 3.8, 5.1], "bonds_at_the_saddle": "C–H 1.32 Å", "log10_prefactor": 12.8}, {"step": "HCN* → HCN(g)", "times": "3", "rev-vdW-DF2": [1.42, 1.42, 2.4, 5.0, 6.7], "r²SCAN+rVV10": [1.67, 1.67, -0.2, 2.8, 4.9], "optB88-vdW": [1.27, 1.27, 3.9, 6.2, 7.8], "RPBE": [0.67, 0.67, 10.3, 11.5, 12.3], "log10_prefactor": 17.4}, {"step": "2 H* → H2*", "times": "5", "values": "as above"}, {"step": "H2* → H2(g)", "times": "5", "values": "as above"}]}]}, "competing_reactions": {"fastest_steps_of_each_reactant_and_ligand": {"Ir(acac)(CO)2*": [{"step": "Ir(acac)(CO)2* → Ir(acac)(CO)* + CO*", "values": "as above"}, {"step": "Ir(acac)(CO)2* → Ir(CH3C(O)CC(CH3)O)(CO)2* + H*", "rev-vdW-DF2": [-0.22, 1.02, 3.0, 4.6, 5.7], "r²SCAN+rVV10": [-0.32, 0.99, 3.4, 4.9, 6.0], "optB88-vdW": [-0.03, 1.22, 0.9, 2.8, 4.2], "RPBE": [0.31, 1.53, -2.5, 0.1, 1.9], "bonds_at_the_saddle": "C–H 1.48 Å", "log10_prefactor": 13.6}, {"step": "Ir(acac)(CO)2* → Ir(CO)2* + acac*", "note": "Its top is the highest of several saddles.", "rev-vdW-DF2": [0.35, 1.16, 0.5, 2.6, 4.1], "r²SCAN+rVV10": [0.35, 1.17, 0.5, 2.6, 4.0], "optB88-vdW": [0.43, 1.21, 0.0, 2.2, 3.7], "RPBE": [0.48, 1.47, -2.7, -0.1, 1.8], "bonds_at_the_saddle": "Ir–O 2.51 Å", "log10_prefactor": 12.8}, {"step": "Ir(acac)(CO)2* → Ir(acac)(CO)2(g)", "rev-vdW-DF2": [2.99, 2.99, -12.9, -7.4, -3.6], "r²SCAN+rVV10": [3.57, 3.57, -19.0, -12.5, -7.9], "optB88-vdW": [3.0, 3.0, -13.0, -7.5, -3.7], "RPBE": [0.96, 0.96, 8.7, 10.4, 11.5], "log10_prefactor": 18.9}], "NH3*": [{"step": "NH3* → NH3(g)", "rev-vdW-DF2": [1.3, 1.3, 2.8, 4.9, 6.5], "r²SCAN+rVV10": [1.48, 1.48, 0.9, 3.4, 5.2], "optB88-vdW": [1.28, 1.28, 3.1, 5.2, 6.7], "RPBE": [0.74, 0.74, 8.8, 9.9, 10.7], "log10_prefactor": 16.4}, {"step": "NH3* + O* → NH2* + OH*", "rev-vdW-DF2": [0.56, 1.03, 2.9, 4.5, 5.7], "r²SCAN+rVV10": [0.54, 1.13, 1.8, 3.6, 4.9], "optB88-vdW": [0.59, 1.02, 3.0, 4.6, 5.8], "RPBE": [0.64, 0.96, 3.6, 5.1, 6.2], "bonds_at_the_saddle": "N–H 1.41 Å, H–O 1.12 Å", "log10_prefactor": 13.6}, {"step": "NH3* + NH* → 2 NH2*", "rev-vdW-DF2": [0.52, 1.02, 2.5, 4.2, 5.4], "r²SCAN+rVV10": [0.5, 1.08, 2.0, 3.7, 5.0], "optB88-vdW": [0.53, 1.02, 2.5, 4.2, 5.4], "RPBE": [0.59, 1.04, 2.4, 4.1, 5.3], "bonds_at_the_saddle": "N–H 1.23 Å, H–N 1.35 Å", "log10_prefactor": 13.2}, {"step": "NH3* → NH2* + H*", "values": "as above"}], "acac*": [{"step": "acac* → CH3C(O)CC(CH3)O* + H*", "values": "as above"}, {"step": "acac* → CH3C(CH)O* + CH3CO*", "rev-vdW-DF2": [-0.71, 0.39, 9.1, 9.8, 10.3], "r²SCAN+rVV10": [-0.8, 0.41, 9.0, 9.7, 10.2], "optB88-vdW": [-0.7, 0.37, 9.3, 10.0, 10.4], "RPBE": [-0.94, 0.36, 9.5, 10.1, 10.6], "bonds_at_the_saddle": "C–C 2.10 Å", "log10_prefactor": 13.2}, {"step": "acac* + NH3* → Hacac* + NH2*", "rev-vdW-DF2": [0.41, 1.02, 1.4, 3.2, 4.4], "r²SCAN+rVV10": [0.37, 1.02, 1.4, 3.2, 4.4], "optB88-vdW": [0.45, 1.04, 1.2, 3.0, 4.2], "RPBE": [0.58, 1.31, -1.7, 0.6, 2.2], "bonds_at_the_saddle": "N–H 2.09 Å, O–H 1.01 Å", "log10_prefactor": 12.1}], "CO*": [{"step": "CO* → CO(g)", "values": "as above"}, {"step": "CO* → C* + O*", "rev-vdW-DF2": [1.25, 3.12, -20.5, -14.8, -10.8], "r²SCAN+rVV10": [1.18, 3.24, -21.8, -15.9, -11.8], "optB88-vdW": [1.36, 3.23, -21.7, -15.8, -11.7], "RPBE": [1.66, 3.49, -24.5, -18.1, -13.6], "bonds_at_the_saddle": "C–O 1.82 Å", "log10_prefactor": 12.6}]}, "the_precursor_alone": {"about": "One dose and purge of the precursor on the clean face at 400 °C, in rev-vdW-DF2's simulation.", "gases_given_off_less_taken_up_per_nm2": {"CO(g)": 46, "H2(g)": 26, "C2H2(g)": 14, "Ir(acac)(CO)2(g)": -12, "CH2CO(g)": 0.66}, "left_on_each_nm2": {"C*": 3.1, "CH*": 1.4, "C2*": 0.85, "CHC*": 0.3}, "one_of_its_routes": "Ir(acac)(CO)2(g) → Ir(s) + 3/2 C2H2(g) + 4 CO(g) + 2 H2(g)", "steps": [{"step": "Ir(acac)(CO)2(g) → Ir(acac)(CO)2*", "values": "as above"}, {"step": "Ir(acac)(CO)2* → Ir(acac)(CO)* + CO*", "values": "as above"}, {"step": "Ir(acac)(CO)* → Ir(acac)* + CO*", "rev-vdW-DF2": [-0.04, 0.33, 8.7, 9.2, 9.6], "r²SCAN+rVV10": [-0.18, 0.22, 9.8, 10.1, 10.4], "optB88-vdW": [0.06, 0.34, 8.5, 9.1, 9.5], "RPBE": [0.39, 0.83, 3.3, 4.8, 5.9], "bonds_at_the_saddle": "Ir–C 2.63 Å", "log10_prefactor": 12.1}, {"step": "Ir(acac)* → Ir(CH3C(O)CC(CH3)O)* + H*", "rev-vdW-DF2": [-0.18, 0.9, 5.1, 6.5, 7.6], "r²SCAN+rVV10": [-0.25, 0.91, 4.9, 6.4, 7.5], "optB88-vdW": [-0.1, 0.95, 4.4, 6.0, 7.2], "RPBE": [0.08, 1.09, 3.0, 4.9, 6.1], "bonds_at_the_saddle": "C–H 1.50 Å", "log10_prefactor": 14.4}, {"step": "Ir(CH3C(O)CC(CH3)O)* → Ir* + CH3C(O)CC(CH3)O*", "rev-vdW-DF2": [0.32, 0.93, 3.7, 5.5, 6.7], "r²SCAN+rVV10": [0.33, 0.97, 3.3, 5.1, 6.4], "optB88-vdW": [0.27, 0.83, 4.8, 6.3, 7.4], "RPBE": [0.18, 0.78, 5.3, 6.7, 7.8], "bonds_at_the_saddle": "Ir–O 2.68 Å", "log10_prefactor": 13.6}, {"step": "CH3C(O)CC(CH3)O* → CH3C(C)O* + CH3CO*", "values": "as above"}, {"step": "CH3C(C)O* → CH3CO* + C*", "values": "as above"}, {"step": "CH3CO* → CH2CO* + H*", "times": "2", "values": "as above"}, {"step": "CH2CO* → CHCO* + H*", "times": "2", "values": "as above"}, {"step": "CHCO* → CO* + CH*", "times": "2", "values": "as above"}, {"step": "CO* → CO(g)", "times": "4", "values": "as above"}, {"step": "C* + H* → CH*", "rev-vdW-DF2": [-0.47, 0.63, 6.5, 7.6, 8.4], "r²SCAN+rVV10": [-0.37, 0.68, 6.0, 7.2, 8.1], "optB88-vdW": [-0.5, 0.66, 6.2, 7.3, 8.2], "RPBE": [-0.54, 0.62, 6.6, 7.7, 8.5], "bonds_at_the_saddle": "C–H 1.53 Å", "log10_prefactor": 13.2}, {"step": "2 CH* → C2H2*", "times": "3/2", "rev-vdW-DF2": [0.63, 1.26, -0.6, 1.8, 3.5], "r²SCAN+rVV10": [0.71, 1.31, -1.2, 1.3, 3.0], "optB88-vdW": [0.56, 1.23, -0.3, 2.0, 3.6], "RPBE": [0.58, 1.23, -0.3, 2.0, 3.6], "bonds_at_the_saddle": "C–C 2.33 Å", "log10_prefactor": 12.9}, {"step": "C2H2* → C2H2(g)", "times": "3/2", "rev-vdW-DF2": [3.06, 3.06, -14.7, -9.2, -5.3], "r²SCAN+rVV10": [3.38, 3.38, -18.1, -12.0, -7.7], "optB88-vdW": [2.89, 2.89, -13.0, -7.7, -4.0], "RPBE": [2.31, 2.31, -6.8, -2.6, 0.3], "log10_prefactor": 17.7}, {"step": "2 H* → H2*", "times": "2", "values": "as above"}, {"step": "H2* → H2(g)", "times": "2", "values": "as above"}, {"step": "Ir* → Ir(s)", "values": "as above"}]}, "by_thermodynamics": {"about": "Each reactant's most favourable overall reaction by itself or with the film, whatever its rate, among the calculated solids and this network's gases, by rev-vdW-DF2's free energy at 300 °C.", "Ir(acac)(CO)2": {"reaction": "Ir(acac)(CO)2(g) → Ir(s) + 13/4 C(s) + 2 CO2(g) + 7/4 CH4(g)", "electronic energy, and free energy at 200, 300 and 400 °C with each gas at 1 bar, in eV": {"rev-vdW-DF2": [-2.57, -4.21, -4.52, -4.82], "r²SCAN+rVV10": [-2.59, -4.23, -4.54, -4.84], "optB88-vdW": [-2.44, -4.08, -4.39, -4.69], "RPBE": [-2.17, -3.81, -4.12, -4.43]}, "agreement": "The functionals agree on the sign at 300 °C, where they differ by up to 0.42 eV, or 10% of its mean size."}, "NH3": {"reaction": "NH3(g) → 3/2 H2(g) + 1/2 N2(g)", "electronic energy, and free energy at 200, 300 and 400 °C with each gas at 1 bar, in eV": {"rev-vdW-DF2": [0.84, -0.01, -0.12, -0.24], "r²SCAN+rVV10": [0.99, 0.14, 0.03, -0.09], "optB88-vdW": [0.77, -0.08, -0.19, -0.31], "RPBE": [0.8, -0.05, -0.16, -0.28]}, "agreement": "The functionals disagree on the sign at 300 °C, where they differ by up to 0.22 eV, or 176% of its mean size."}}, "decomposition_in_the_gas": {"method": "Single points in Gaussian bases in our DFT code, on PBE0-D3(BJ) structures, for the single steps that a search with the learned potential OrbMol-v2 found likeliest. Saddles have transition-state theory's rates, and bonds that break without one a ceiling, from rejoining at every collision. The rates are for 10 Pa of the vapour in 100 Pa of N2, and are forward ones alone, so less is lost where the products rejoin. Surfaces, chains and routes of several steps aren't counted, and can be far faster. Against 5 measured rates of silanes' and aluminium alkyls' eliminations at high pressure, the rates were off by a mean factor of 18.1 in ωB97M-V, 19.8 in PBE0-D3(BJ) and 86.0 in r²SCAN-D4. As free-energy barriers, in ωB97M-V, 8 differences between them of over 0.2 eV (0.68 on average) were 29% off, and 100% had the right sign. So ωB97M-V missed our pass mark (tenfold, with differences under 50% off and 85% right in sign). No transition metal's rate was checked, nor the slowing at low pressure. These rates aren't in the simulation.", "Ir(acac)(CO)2": {"fastest_at_400_°C": "Ir(acac)(CO)2 → Ir(acac)(CO) + CO", "log10 of a ceiling on the calculated channels' forward rate per second at 200, 300 and 400 °C": {"ωB97M-V": [-11.7, -6.4, -2.7], "PBE0-D3(BJ)": [-14.8, -9.0, -5.0], "r²SCAN-D4": [-15.8, -9.8, -5.7], "ωB97M(2)": [-13.8, -8.1, -4.2], "CCSD(T)": [-12.9, -7.4, -3.6]}}, "NH3": {"fastest_at_400_°C": "NH3 → NH2 + H", "log10 of a ceiling on the calculated channels' forward rate per second at 200, 300 and 400 °C": {"ωB97M-V": [-38.2, -29.6, -23.6], "PBE0-D3(BJ)": [-36.8, -28.6, -22.7], "r²SCAN-D4": [-36.3, -28.1, -22.3], "ωB97M(2)": [-38.4, -29.8, -23.8], "CCSD(T)": [-37.9, -29.4, -23.5]}}}}, "simulated_growth": {"about": "Simulated every 25 °C. Growth is the metal's atoms a nm² in the last cycle, and counts from 0.15. It's unlimited, as in chemical vapour deposition, if it's over 30 or if a dose of the precursor by itself still deposits over a quarter as much after 200 to 1,900 s of it, on the shared steps, which lack any traps or routes that this cycle's add. That deposit may then still be changing, by tenfold or more. What one reactant deposits otherwise is named at about that share, and etching is a net loss of the metal. Such rates assume an endless supply of gas. Self-limited growth needn't be saturated, since the cycle may clear the residues that stop a reactant by itself. A window is where growth is self-limited, the metal's share of the deposit is within 9 at.% of the film's, the precursor doesn't go on depositing with its residues, and no foreign solid is named. One is named only if it's favoured at the end of every dose (in unlimited growth, of the precursor's), among the elements and the incomplete set of compounds, nearly all binary, that were calculated. The face also has to hold over one atom a nm² of each of its foreign elements, even if only in whole ligands, so a solid may be favoured within a window too. Of several, the one that gains most for each of its atoms is named, though another may be more stable. All four functionals put every checked deposition from a halide, a carbonyl or RuO4 too far uphill, by about half of its enthalpy's mean size, so a lack of growth, or etching, may be false even where they agree.", "doubt": "The precursor's carbon has no sink in the model's main runs, so any that stays shuts the face, and limits the growth by assumption. A lack of deposition by the precursor alone, or a window's upper end, is therefore no sign that it's stable. In the other limit, if its carbon can also become graphite with no barrier, which may be too easy, the precursor alone first goes on depositing at 175 °C in rev-vdW-DF2. Only bare C atoms and chains become graphite, so any other fragments can jam the face, and delay that by over 100 K.", "rev-vdW-DF2": {"°C": [100, 150, 200, 250, 300, 350, 400], "Ir in a cycle": [0, 0, 0, 0.097, 1.8, 5.1, 12], "Ir from the precursor alone, with no sink for its carbon": [0, 0.015, 0, 0.018, 0.36, 2.4, 8.9], "Ir from the precursor alone, if its residues can form solids, and its carbon graphite, with no barrier": [0, 0.11, 1.5, 22, 220, 1600, 8200], "C left in broken ligands by its first dose": [6.7, 5.9, 7.4, 13, 13, 8.8, 6.8], "at_250_°C_where_the_cycles_give_no_growth": {"left_on_each_nm2": {"CH*": 6.2, "N*": 5.9, "CH3C(C)O*": 1.3, "CH2C*": 0.35}, "most_limiting_step": "C* + N* → CN*, in the dose and purge of NH3. Its barrier on the bare face is 2.03 eV. Made ten times faster both ways, it raises the growth a few cycles later from 0.097 to 0.25, the most of 23 tried that pile up no residue. Over the last 20 of 200 more cycles the mean growth is 0.25 with that haste, and 0.097 without."}}, "r²SCAN+rVV10": {"outcomes": {"50 to 275 °C": "no growth of Ir, with solid C favoured", "350 °C": "self-limited growth", "375 to 650 °C": "unlimited growth, with solid C favoured"}, "°C": [100, 150, 200, 250, 300, 350, 400], "Ir in a cycle": [0, 0.011, 0, 0.026, 0.65, 4.3, 11], "Ir from the precursor alone, with no sink for its carbon": [0, 0.0058, 0, 0, 0.11, 0.95, 7.5], "Ir from the precursor alone, if its residues can form solids, and its carbon graphite, with no barrier": [0, 0.021, 0.37, 4.4, 47, 370, 2200], "C left in broken ligands by its first dose": [7.5, 6.3, 5.0, 8.2, 10, 9.7, 8.7], "at_275_°C_where_the_cycles_give_no_growth": {"left_on_each_nm2": {"CH*": 8.9, "N*": 6.3, "CH2C*": 0.19, "CH3C*": 0.11}, "most_limiting_step": "C* + N* → CN*, in the dose and purge of NH3. Its barrier on the bare face is 2.18 eV. Made ten times faster both ways, it raises the growth a few cycles later from 0.14 to 0.41, the most of 28 tried that pile up no residue. Over the last 20 of 200 more cycles the mean growth is 0.41 with that haste, and 0.14 without."}}, "optB88-vdW": {"outcomes": {"50 to 250 °C": "no growth of Ir, with solid C favoured", "275 to 325 °C": "self-limited growth, with solid C favoured", "350 to 650 °C": "unlimited growth, with solid C favoured"}, "°C": [100, 150, 200, 250, 300, 350, 400], "Ir in a cycle": [0, 0, 0, 0.074, 1.3, 4.4, 9.6], "Ir from the precursor alone, with no sink for its carbon": [0, 0.008, 0, 0.0073, 0.21, 1.9, 8.3], "Ir from the precursor alone, if its residues can form solids, and its carbon graphite, with no barrier": [0, 0.12, 2.1, 33, 340, 2400, 12000], "C left in broken ligands by its first dose": [7.3, 6.3, 11, 16, 16, 12, 5.7], "at_250_°C_where_the_cycles_give_no_growth": {"left_on_each_nm2": {"N*": 5.8, "CH3C(C)O*": 4.7, "CH*": 1.0, "CH2C*": 0.087}, "most_limiting_step": "CH3CO* → CH2CO* + H*, in the dose and purge of NH3. Its barrier on the bare face is 1.08 eV. Made ten times faster both ways, it raises the growth a few cycles later from 0.074 to 0.22, the most of 27 tried that pile up no residue. Over the last 20 of 200 more cycles the mean growth is 0.23 with that haste, and 0.074 without."}}, "RPBE": {"outcomes": {"50 to 325 °C": "no growth of Ir, with solid C favoured", "350 to 375 °C": "no growth of Ir", "400 to 650 °C": "self-limited growth"}, "°C": [100, 150, 200, 250, 300, 350, 400], "Ir in a cycle": [0, 0, 0, 0, 0.0098, 0.06, 0.23], "Ir from the precursor alone, with no sink for its carbon": [0, 0, 0, 0, 0, 0, 0], "Ir from the precursor alone, if its residues can form solids, and its carbon graphite, with no barrier": [0, 0.0072, 0.036, 0.32, 0.53, 0.47, 0.38], "C left in broken ligands by its first dose": [0, 0.23, 0.91, 0.76, 0.98, 0.93, 0.73], "at_375_°C_where_the_cycles_give_no_growth": {"left_on_each_nm2": {"N*": 2.6, "C*": 0.74, "CN*": 0.085}, "most_limiting_step": "NH3* → NH2* + H*, in the dose and purge of NH3. Its barrier on the bare face is 1.38 eV. Made ten times faster both ways, it raises the growth a few cycles later from 0.13 to 0.29, the most of 18 tried that pile up no residue. Over the last 20 of 200 more cycles the mean growth is 0.29 with that haste, and 0.13 without."}}, "rev-vdW-DF2, if every adsorbate crowds every other": {"50 to 250 °C": "no growth of Ir, with solid C favoured", "275 to 650 °C": "unlimited growth, with solid C favoured"}}, "one_simulated_cycle": {"about": "Cycle 9 of rev-vdW-DF2's simulation at 300 °C, on each nm². Only the largest amounts are given.", "doses": [{"dose": "Ir(acac)(CO)2", "gases_given_off_less_taken_up": {"CO(g)": 4.7, "Ir(acac)(CO)2(g)": -1.8, "H2(g)": 1.5, "C2H2(g)": 0.5, "HCN(g)": 0.1, "CH2CO(g)": 0.012}, "left_after_its_purge": {"CH*": 4.4, "N*": 4.2, "CH3C(C)O*": 2.4, "CH2C*": 0.2, "CHC*": 0.17, "C*": 0.089}}, {"dose": "NH3", "gases_given_off_less_taken_up": {"H2(g)": 9.1, "NH3(g)": -4.7, "HCN(g)": 4.0, "CO(g)": 2.4, "N2(g)": 0.33, "C2H2(g)": 0.081}, "left_after_its_purge": {"N*": 4.2, "CH*": 4.0, "C*": 1.8, "CN*": 0.055}}]}, "simulated_window_up_to_400_°C": {"rev-vdW-DF2": "none", "r²SCAN+rVV10": "350 °C", "optB88-vdW": "none", "RPBE": "400 °C", "agreement": "The functionals disagree on whether there is one.", "rev-vdW-DF2, if every adsorbate crowds every other": "none", "what the precursor's own deposition leaves of each window if its carbon can also become graphite with no barrier": {"r²SCAN+rVV10": "none", "RPBE": "none"}, "self-limited growth, without the window's other conditions": {"rev-vdW-DF2": "275 to 300 °C", "r²SCAN+rVV10": "300 to 350 °C", "optB88-vdW": "275 to 325 °C", "RPBE": "400 °C"}}}